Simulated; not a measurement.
{"formula": "Sc12HfAl3", "space_group": "P4/mmm", "property": "plasma frequency and Fermi velocity", "method": {"name": "r²SCAN", "program": "The DFT code and BoltzTraP2 26.3.1", "known_error": "In our tests on 28 metals, its plasma frequencies missed the measured ones by 13% in the median and were mostly too high, most of all in the magnets Fe and FeSn, at 1.7 and 2.6 times the measured."}, "notes": ["BoltzTraP2 interpolated the bands from 180 irreducible k-points. The sums over the Fermi surface are at 300 K, without spin–orbit coupling. The plasma frequency is Drude's, unscreened. All electrons are taken to have one mean free path λ, which isn't calculated. Correlations that make electrons heavier are left out.", "These are the figures of the magnetic order that is given, and can change much with that order.", "The remaining notes are on the crystal's structure and ground state.", "r²SCAN can give a metal moments that are too large, or that the real one lacks, and can choose the wrong order."], "values": {"plasma_frequency_eV": 1.69, "rms_fermi_velocity_1e5_m_per_s": 1.83, "resistivity_times_mean_free_path_1e-16_ohm_m2": 35.0, "lowest_plasma_frequency_eV": 1.37, "highest_plasma_frequency_eV": 1.83, "resistivity_times_mean_free_path_along_best_axis_1e-16_ohm_m2": 29.8, "resistivity_times_mean_free_path_along_worst_axis_1e-16_ohm_m2": 53.9, "spin_polarisation_of_current_percent": 4}, "structure": {"cell": {"a": 4.473, "c": 17.949}, "sites": [["Sc", "1a", 0, 0, 0], ["Sc", "1b", 0, 0, 0.5], ["Sc", "2g", 0, 0, 0.2571], ["Sc", "4i", 0, 0.5, 0.1293], ["Sc", "4i", 0, 0.5, 0.3758], ["Hf", "1c", 0.5, 0.5, 0], ["Al", "1d", 0.5, 0.5, 0.5], ["Al", "2h", 0.5, 0.5, 0.2547]], "relaxed_in": "r²SCAN", "starting_structure": "a calculated one from the Alexandria database"}, "ground_state": {"method": "r²SCAN", "program": "dft", "energy_above_hull_meV_per_atom": 59, "magnetic_order": "ferrimagnetic"}, "notes_on_the_results": {"notes": ["The plasma frequency is 1.83 eV in the ab plane and 1.37 along c, with a root mean square of 1.69.", "The resistivity times λ is 29.8 × 10⁻¹⁶ Ω m² in the ab plane and 53.9 along c, with a harmonic mean of 35.0.", "The mean plasma frequency is 1.22 eV for the majority spin and 1.17 eV for the minority spin, which add in squares. In these sums the two spins have 0.31 and 0.42 states per eV and atom, with root-mean-square velocities of 2.02 and 1.68 × 10⁵ m/s. With one relaxation time, the current's spin polarisation is 4%, in favour of the majority spin."]}, "run_times": {"this_property": ["r²SCAN single point with band energies, 5 runs (16 atoms, 676 k-points, spin-polarised): from 56 s (bands at 40 k-points) to 1.9 min (bands at 320 k-points) on 16 vCPUs (AMD EPYC), summing to 6.7 min.", "BoltzTraP2, band interpolation and Boltzmann transport, 3 runs (16 atoms, 24 bands): from 5 s (40 irreducible k-points) to 7 s (180 irreducible k-points) on 4 vCPUs (Intel Xeon), summing to 18 s.", "Together these used 1.8 vCPU-hours."]}}